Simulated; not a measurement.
{"formula": "Zr3Fe5P4", "space_group": "Pm", "property": "magnetic ground state among collinear orders", "method": {"name": "r²SCAN", "program": "dft", "known_error": "On metals of V to Ni other than oxides and halides in our tests, it told rightly whether a magnet has a net moment or is an antiferromagnet in 82 of 96, made strong magnets' net moments 14% too large on average, and gave moments to 13 of 22 that have no magnetic order. Its competing phases and elements may have used any of our builds. Put on one zero, their energies agreed within 0.13 meV per atom in nine of ten, but about one magnetic run in fifty ended in another state."}, "notes": ["The moments are spins alone, and a site's is that within a sphere whose radius is about 0.4 of its atom's shortest bond.", "A label such as Zr1 counts that element's sites, in the structure's order.", "r²SCAN puts the magnetic metals Cr, Fe and Co too low in energy beside many of their compounds, so one that has been made can seem unstable, most of all where that element is among its competing phases.", "Plain r²SCAN's moments in the antiferromagnetic metals that we tested were about right where the measured ones are large, but 1 to 2 μB too high where those are about 2 μB or less. Plain r²SCAN also gives moments, small or large, to many metals that have no magnetic order.", "In square sheets of Fe in tetrahedra, r²SCAN gives moments that are too large, and often a gap. Real crystals with such sheets are mostly metals, with smaller moments or, as in FeSe and LiFeAs, no magnetic order."], "caution": "Some of these results are doubtful; see the notes after them.", "values": {"magnetic_order": "antiferromagnetic", "kind_of_order_is_decided_in_this_method": false, "net_moment_μB_per_formula_unit": 0.0, "site_moments_μB": {"Zr1": [0.06, -0.06], "Zr2": [0.1, -0.1], "Zr3": [0.09, -0.09], "Fe1": [1.18, -1.18], "Fe2": [2.37, -2.37], "Fe3": [2.88, -2.88], "Fe4": [2.32, -2.32], "Fe5": [1.35, -1.35]}, "list_of_orders": [{"order": "spins opposed in none of the Fe2–Fe4 pairs at 2.54 Å, all of the Fe3–Fe5 pairs at 2.66 Å, none of the Fe1–Fe5 pairs at 2.81 Å and none of the Fe4–Fe5 pairs at 4.21 Å", "energy_meV_per_magnetic_atom": -14.2}, {"order": "spins opposed in none of the Fe2–Fe4 pairs at 2.54 Å, none of the Fe3–Fe5 pairs at 2.66 Å, none of the Fe1–Fe5 pairs at 2.81 Å and all of the Fe4–Fe5 pairs at 4.21 Å", "energy_meV_per_magnetic_atom": -12.5}, {"order": "spins opposed in none of the Fe2–Fe4 pairs at 2.54 Å, all of the Fe3–Fe5 pairs at 2.66 Å, none of the Fe1–Fe5 pairs at 2.81 Å and all of the Fe4–Fe5 pairs at 4.21 Å", "energy_meV_per_magnetic_atom": -9.2}, {"order": "the ground state's order (spins opposed in none of the Fe2–Fe4 pairs at 2.54 Å, all of the Fe3–Fe5 pairs at 2.66 Å, all of the Fe1–Fe5 pairs at 2.81 Å and none of the Fe4–Fe5 pairs at 4.21 Å)", "energy_meV_per_magnetic_atom": -8.2}, {"order": "parallel spins", "energy_meV_per_magnetic_atom": 0}, {"order": "spins opposed in all of the Fe2–Fe4 pairs at 2.54 Å, none of the Fe3–Fe5 pairs at 2.66 Å, all of the Fe1–Fe5 pairs at 2.81 Å and none of the Fe4–Fe5 pairs at 4.21 Å", "energy_meV_per_magnetic_atom": 51}]}, "structure": {"cell": {"a": 6.251, "b": 3.671, "c": 7.18, "beta": 92.26}, "sites": [["Zr", "1a", 0, 0, 0], ["Zr", "1a", 0.4882, 0, 0.8477], ["Zr", "1b", 0.5467, 0.5, 0.4809], ["Fe", "1a", 0.3802, 0, 0.2255], ["Fe", "1a", 0.8868, 0, 0.6025], ["Fe", "1b", 0.0504, 0.5, 0.3319], ["Fe", "1b", 0.152, 0.5, 0.7164], ["Fe", "1b", 0.6696, 0.5, 0.1137], ["P", "1a", 0.242, 0, 0.5196], ["P", "1a", 0.7502, 0, 0.2866], ["P", "1b", 0.3041, 0.5, 0.0658], ["P", "1b", 0.7872, 0.5, 0.804]], "relaxed_in": "r²SCAN", "starting_structure": "a guess, made by putting other elements into another crystal's structure, and relaxing or resizing it with learned potentials"}, "ground_state": {"method": "r²SCAN", "program": "dft", "energy_above_hull_meV_per_atom": 70}, "notes_on_the_results": {"notes": ["By their coarse meshes of k-points, the list's energies can be several meV off.", "The magnetic order is undecided, since the lowest states are too close to rank with confidence. One of them has a net moment of 4.2 μB per formula unit, and the values are for another. Spins are parallel out to 2.58 Å, and opposed in all of the Fe1–Fe5 pairs at 2.72 Å and in all of the Fe3–Fe5 pairs at 2.80 Å.", "This is the lowest state found from 48 collinear starts. The list's distances and energies, per Fe, are from rougher runs with fewer k-points, on the structure relaxed from parallel spins. With the two compared states relaxed and with the full k-points, this state lies 29 meV per Fe below parallel spins. The order that is lowest in the list ends 3.4 meV per Fe above this one. The list leaves out further states, from −8.5 up.", "This order ends lower than in the list, after a relaxation that strains the crystal by up to 1.4% and shifts atoms by up to 0.10 Å."]}}